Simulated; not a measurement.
{"formula": "Mg6HfO8", "space_group": "Fm-3m", "property": "dielectric response", "method": {"name": "r²SCAN perturbation theory, at 0 K", "program": "dft", "known_error": "In our tests against measurements, in r²SCAN, electronic permittivities under 5, in transition metals' compounds, were typically 10% off (4 crystals), and static ones under 20 were 4% off (85, mostly measured at room temperature)."}, "notes": ["The indices and the reflectance, at normal incidence, hold well below the gap and above the vibrations, and the polarisability is by Clausius and Mossotti's relation.", "Tensors have x along a and y in the plane of a and b, and a Born tensor is that of the atom at its site's listed position, with a row for each direction of the field. An element's sites are numbered in the structure's order.", "The listed frequencies are harmonic, at Γ and transverse, with each degenerate set given once. Stability away from Γ wasn't calculated.", "The values leave out spin–orbit coupling.", "The remaining notes are on the crystal's structure and ground state.", "The gap in r²SCAN is typically 20 to 30% too narrow, by our tests."], "values": {"static_permittivity": 11.6, "electronic_permittivity": 3.15, "ionic_permittivity": 8.43, "refractive_index": 1.78, "principal_refractive_indices": [1.776, 1.776, 1.776], "birefringence": 0.0, "reflectance_below_the_gap": 0.078, "electronic_polarisability_Å3_per_formula_unit": 15.7, "static_permittivity_tensor": [[11.6, 0, 0], [0, 11.6, 0], [0, 0, 11.6]], "electronic_permittivity_tensor": [[3.15, 0, 0], [0, 3.15, 0], [0, 0, 3.15]], "born_charges_e": [{"site": "Mg", "mean": 2.01, "tensor": [[2.01, 0, 0], [0, 2.01, 0.53], [0, 0.53, 2.01]]}, {"site": "Hf", "mean": 4.24}, {"site": "O1", "mean": -1.97}, {"site": "O2", "mean": -2.06, "tensor": [[-2.4, 0, 0], [0, -1.89, 0], [0, 0, -1.89]]}], "infrared_active_frequencies_cm-1": [154, 342, 348, 418, 493, 575], "permittivity_that_each_adds": [0.49, 7.45, 0.07, 0.1, 0.01, 0.32], "other_optical_frequencies_cm-1": [163, 251, 288, 316, 332, 363, 527, 537, 551, 698], "highest_polar_longitudinal_frequency_cm-1": 698}, "structure": {"cell": {"a": 8.563}, "sites": [["Mg", "24d", 0, 0.25, 0.25], ["Hf", "4a", 0, 0, 0], ["O", "8c", 0.25, 0.25, 0.25], ["O", "24e", 0.2393, 0, 0]], "relaxed_in": "r²SCAN", "starting_structure": "a guess, made by putting other elements into a structure that a learned potential had relaxed, and scaling its cell"}, "ground_state": {"method": "r²SCAN", "program": "dft", "energy_above_hull_meV_per_atom": 120, "magnetic_order": "none"}, "notes_on_the_results": {"notes": ["Of the 8.43 that the ions add to the mean permittivity, 7.45 comes from the vibration at 342 cm⁻¹ (kinetic energy 56% O and 43% Mg). The lowest vibration that adds 0.1 or more is at 154 cm⁻¹ (48% Hf, 39% Mg and 13% O), and adds 0.49. The polar vibrations' mean frequency, weighted by what each adds and taken over inverse squares, is 313 cm⁻¹.", "The lowest optical vibration's kinetic energy is 48% Hf, 39% Mg and 13% O, and the highest one's 100% O.", "The structure's symmetry forbids piezoelectricity."]}, "run_times": {"this_property": ["r²SCAN DFPT Γ-point phonons, permittivity and Born charges with their ground state (15 atoms, 4×4×4 k-mesh, further k-points of its own for the field's response): 26 s on 16 vCPUs (Intel Xeon)."]}}